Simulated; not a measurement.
{"formula": "Zn4MnSe5", "space_group": "R3m", "property": "magnetic ordering temperature, exchange couplings and magnons", "method": {"name": "r²SCAN linear response, with a classical Monte Carlo", "program": "The DFT code and UppASD 6.0.2", "known_error": "On insulators it came within a fifth of the measured ordering temperature for 10 of 16 in our first test, but within a quarter for only 3 of 11 in a second, where it gave 0.5 to 5 times the measured one."}, "notes": ["These values belong to the calculated collinear order, which may well not be the real one, and another order would have others.", "The spins are turned slightly, with all the electrons free to relax, and the energy is mapped on E = −Σ J e·e over pairs of unit vectors, so a positive J favours parallel spins.", "The response is on a k-mesh of 25 points, with 412 empty bands and a smearing of 0.05 eV.", "The model leaves out anisotropy, which can hold a collinear order against a small gain.", "The Curie–Weiss temperature is much rougher than an ordering temperature, and can have the wrong sign where couplings compete.", "A coupling's neighbours are the number of such pairs that an atom of its first site has, on average.", "With the same couplings, quantum spins S would have mean-field and Curie–Weiss temperatures (S + 1)/S times as large as these classical ones.", "For Cr, Mn, Fe and Ni, r²SCAN's couplings are about 1.1 to 1.7 times too strong (judging by Alaei et al., arXiv:2504.15764). Classical spins order too low, which partly hides that in the temperature.", "The remaining notes are on the crystal's structure and ground state.", "r²SCAN can choose the wrong magnetic order, or give one to a crystal that really has none."], "caution": "Some of these results are doubtful; see the notes after them.", "structure": {"cell": {"a": 4.022, "c": 49.624}, "sites": [["Zn", "3a", 0, 0, 0], ["Zn", "3a", 0, 0, 0.1972], ["Zn", "3a", 0, 0, 0.399], ["Zn", "3a", 0, 0, 0.7981], ["Mn", "3a", 0, 0, 0.5983], ["Se", "3a", 0, 0, 0.1477], ["Se", "3a", 0, 0, 0.3496], ["Se", "3a", 0, 0, 0.5471], ["Se", "3a", 0, 0, 0.7487], ["Se", "3a", 0, 0, 0.9505]], "relaxed_in": "r²SCAN", "starting_structure": "a calculated one from the Alexandria database"}, "values": {"neel_temperature_K": null, "mean_field_temperature_K": null, "curie_weiss_temperature_K": -495, "model_keeps_the_order": false, "magnon_bandwidth_meV": null, "mean_spins_with_what_they_induce_μB": {"Mn": 4.87}, "chief_couplings": [{"pair": "Mn–Mn", "distance_Å": 4.02, "neighbours": 6, "spins": "67% opposed", "J_meV": -21.7}, {"pair": "Mn–Mn", "distance_Å": 6.97, "neighbours": 6, "spins": "33% opposed", "J_meV": 0.4}, {"pair": "Mn–Mn", "distance_Å": 8.04, "neighbours": 2, "spins": "opposed", "J_meV": -0.09}, {"pair": "Mn–Mn", "distance_Å": 8.04, "neighbours": 2, "spins": "parallel", "J_meV": -0.06}, {"pair": "Mn–Mn", "distance_Å": 8.04, "neighbours": 2, "spins": "opposed", "J_meV": 0.0}]}, "ground_state": {"method": "r²SCAN", "program": "dft", "energy_above_hull_meV_per_atom": 6, "magnetic_order": "antiferromagnetic"}, "notes_on_the_results": {"notes": ["In this calculation it is an insulator.", "All of one atom's couplings add up to: Mn +48.1 meV. In such a sum each counts as positive where it favours this order. The model fades them out between 7 and 14 Å, and each sum is of the faded ones, though the chief couplings are given whole. Pairs that the crystal's symmetry relates have different couplings in this order, which no Heisenberg model on a rigid lattice would give. One cause may be that the order strains the cell, so that the pairs' lengths differ from those listed by up to 0.03 Å. The couplings are therefore averaged, and then add up to: Mn +44.2 meV. In the model, parallel spins lie 86 meV per spin above this order, with the structure held.", "Cooled in UppASD, the model ends in a spiral or canted state, 12 meV per spin below this order. That gain is 34.4% of the cooled state's energy. In that state the Mn–Mn pairs at 4.02 Å that are parallel in this order have a mean cosine of −0.50, and the Mn–Mn pairs at 4.02 Å that are opposed in this order have a mean cosine of −0.50. That is for the averaged couplings. With those that were calculated, a small turn lowers this order's energy markedly, so a canted state or another order may lie lower.", "In a classical Monte Carlo (UppASD) the cooled state orders at 83 K, against 261 K in mean field. Since that state isn't the collinear order that was calculated, neither of its temperatures is given as a value. Couplings from small turns may not hold so far from the calculated order, so they suggest only that turning some spins would lower it. In one direction its order has next to no stiffness, since its layers or chains are hardly coupled or since couplings cancel, and a lone layer or chain of such spins never quite orders. So the Monte Carlo's figure is only an estimate: the temperature at which the order spreads across the finite sample that was simulated, or across one of its layers. Whether and where the real crystal orders would depend on its anisotropy and on quantum fluctuations, which are left out.", "The remaining notes are on the crystal's structure and ground state.", "A non-collinear magnetic order, of which none was calculated, is likely to be lower.", "In its magnetic order, a distortion shifts atoms by up to 0.02 Å, which is averaged out in the structure that is given.", "Without a U, the gap in r²SCAN of a compound with moments on an open d shell can be several times too narrow."]}, "run_times": {"this_property": ["r²SCAN single point (40 atoms, 20 k-points, spin-polarised, light settings): 25 s on 16 vCPUs (AMD EPYC).", "r²SCAN single point with exchange couplings (40 atoms, 25 k-points, spin-polarised): 11 min on 32 vCPUs (AMD EPYC).", "UppASD, classical Heisenberg Monte Carlo temperature scan with the model's ground state (4 spins and 84 couplings per cell, supercells of some thousands of spins): 52 s on 16 vCPUs (AMD EPYC).", "Together these used 6.3 vCPU-hours."]}}